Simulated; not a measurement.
{"formula": "HfZr3O8", "space_group": "I-42m", "property": "Seebeck coefficient against doping and temperature", "of": {"carriers": "holes"}, "method": {"name": "Boltzmann equation at a constant relaxation time, on r²SCAN's bands with spin–orbit coupling", "program": "The DFT code and BoltzTraP2 26.3.1"}, "notes": ["BoltzTraP2 interpolated the bands from 208 k-points that symmetry leaves distinct, and misses further points near the edges by about 2 meV.", "Each mass is that of one parabolic band with as many holes and the same conductivity or Seebeck coefficient.", "The values without an axis are for grains of all orientations side by side.", "While one sign of carrier conducts, the coefficient depends on how the relaxation time changes with energy, and not on its length. The second set of values has scattering in proportion to the density of states, which in doped crystals missed measurements by more, nearly always falling short, and sometimes had the wrong sign.", "Doping only moves the Fermi level in the static crystal's bands, which is crude at 10²¹ per cm³. Phonon drag and polarons are left out, and whether the crystal can be so doped or so heated isn't calculated.", "The remaining notes are on the crystal's structure and ground state.", "The gap in r²SCAN is typically 20 to 30% too narrow, by our tests."], "caution": "Some of these results are doubtful; see the notes after them.", "values": {"net_doping_per_cm3": [1e+18, 1e+19, 1e+20, 1e+21], "seebeck_coefficient_microvolt_per_K": {"300 K": [770, 572, 375, 189], "600 K": [858, 660, 462, 267], "900 K": [900, 702, 504, 307]}, "seebeck_coefficient_with_scattering_by_density_of_states_microvolt_per_K": {"300 K": [690, 492, 298, 133], "600 K": [806, 607, 410, 222], "900 K": [864, 666, 468, 274]}, "seebeck_coefficient_by_axis_microvolt_per_K": {"a": {"300 K": [790, 592, 396, 209], "600 K": [877, 679, 481, 285], "900 K": [916, 718, 519, 321]}, "c": {"300 K": [759, 561, 364, 177], "600 K": [844, 646, 448, 253], "900 K": [887, 689, 491, 294]}}, "conductivity_over_relaxation_time_1e18_per_ohm_m_s": {"300 K": [0.015, 0.15, 1.4, 14], "600 K": [0.012, 0.12, 1.2, 12], "900 K": [0.011, 0.11, 1.1, 10]}, "conductivity_over_relaxation_time_by_axis_1e18_per_ohm_m_s": {"a": {"300 K": [0.0078, 0.078, 0.78, 7.8], "600 K": [0.0076, 0.076, 0.76, 7.6], "900 K": [0.0073, 0.073, 0.73, 7.2]}, "c": {"300 K": [0.028, 0.28, 2.8, 26], "600 K": [0.021, 0.21, 2.1, 20], "900 K": [0.017, 0.17, 1.7, 17]}}, "fermi_level_below_the_valence_band_top_eV": {"300 K": [-0.16, -0.1, -0.04, 0.03], "600 K": [-0.39, -0.27, -0.15, -0.02], "900 K": [-0.64, -0.46, -0.28, -0.09]}, "conductivity_mass_in_electron_masses": {"300 K": [1.9, 1.9, 1.9, 2.1], "600 K": [2.3, 2.3, 2.3, 2.4], "900 K": [2.7, 2.7, 2.7, 2.7]}, "seebeck_mass_in_electron_masses": {"300 K": [8.5, 8.5, 8.6, 8.7], "600 K": [8.4, 8.4, 8.4, 8.4], "900 K": [7.8, 7.8, 7.8, 7.7]}, "highest_power_factor_over_relaxation_time_1e10_W_per_m_K2_s": {"300 K": 49, "600 K": 83, "900 K": 98}, "doping_at_that_power_factor_per_cm3": {"300 K": 1e+21, "600 K": 1e+21, "900 K": 1e+21}, "seebeck_coefficient_at_that_power_factor_microvolt_per_K": {"300 K": 189, "600 K": 267, "900 K": 307}, "gap_of_these_bands_eV": 4.72}, "structure": {"cell": {"a": 5.084, "c": 10.444}, "sites": [["Hf", "2a", 0, 0, 0], ["Zr", "2b", 0, 0, 0.5], ["Zr", "4d", 0, 0.5, 0.25], ["O", "8i", 0.2487, 0.2487, 0.098], ["O", "8i", 0.2501, 0.2501, 0.8487]], "relaxed_in": "r²SCAN", "starting_structure": "an ordered model of a disordered alloy, made by putting other elements into a structure from the Materials Project or the Crystallography Open Database and relaxing it with the learned potential PET-OMat"}, "ground_state": {"method": "r²SCAN", "program": "dft", "energy_above_hull_meV_per_atom": 32, "magnetic_order": "none"}, "notes_on_the_results": {"notes": ["The bands have a gap of 4.72 eV, against a gap of 4.72 eV without spin–orbit coupling.", "Within 0.3 eV of their top, the valence bands have maxima at a point near k = (0.45, 0.02, 0) (4 valleys), at the zone-boundary point k = (0, 0, 1) (one valley, shared by 2 bands, 0.02 eV lower), at Γ (one valley, 0.06 eV lower), at Γ (one valley, shared by 3 bands, 0.08 eV lower) and further off at other points. Here k is in the reciprocal axes of the conventional cell. Valleys with a barrier of under 15 meV between them count as one.", "The highest power factor is sought among the dopings of 10¹⁷ to 10²¹ per cm³ that give the coefficient the carriers' own sign, and leave the Fermi level within 0.5 eV of the gap. At 300, 600 and 900 K it is still rising at one of those limits."], "on_the_method": {"known_error": "In our only tests with gaps over 1 eV in r²SCAN, on three oxides and TiCoSb, whose gaps reach 2.2 eV, it fell short of all 14 measured coefficients, typically by a third."}}, "run_times": {"this_property": ["r²SCAN+SOC single point with band energies, 3 runs (12 atoms, 75 k-points): from 9 s (bands at 38 k-points) to 36 s (bands at 173 k-points) on 16 vCPUs (AMD EPYC), summing to 57 s.", "BoltzTraP2, band interpolation and Boltzmann transport (12 atoms, 34 bands, 208 irreducible k-points): 13 s on 4 vCPUs (AMD EPYC).", "BoltzTraP2, band interpolation and search for valleys (12 atoms, 34 bands, 208 irreducible k-points): 4 s on 4 vCPUs (AMD EPYC).", "Together these used 16 vCPU-minutes."]}}